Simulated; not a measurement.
{"material": "Ni(111) on Al₂SiO₅(001) (andalusite structure)", "family": "metal films on oxides and halides", "design": {"metal": "Ni(111)", "substrate": "Al2SiO5(001)"}, "interface": "Ni(111) on Al₂SiO₅(001) (andalusite structure)", "metal_structure": "fcc", "model": "A clean film on a clean face, at 0 K. It is strained to a common cell with at least six of its atoms to a layer, and never to a smaller one or a multiple of that, even where the two lattices match, so it usually meets the face at many different sites. The work of adhesion is the work to part them, or twice the metal's surface energy if that is less. The contact angle follows from it by the Young–Dupré equation.", "method": "r²SCAN+rVV10 with PAW at 450 eV, in the DFT code. The learned potential PET-MAD searched for the face's reconstruction and the film's placing, and DFT relaxed the lowest that it found, with the ceramic's lower half held and the film's outer layers rigid. There is no dipole correction. Each material's crystal and surface energy, and an insulator's band edges, were calculated once beforehand, and aren't among this design's timed runs.", "check_against_measurements": {"summary": "The work of adhesion was compared with published wetting, mostly read at second hand (Harding 1970, Ogino 1973, Li 1992, Gladkikh 2015, and others). Nearly all is of liquid drops, whose works were divided by 0.78, the median ratio of the liquids' measured tensions to the calculated surface energies. On 46 pairs, changes were 0.73 J/m² off, against 0.84 for predicting none, but changes of substrate alone were no better than predicting none, and Fe, Co and Ni on silica came out about 1 J/m² too low. So the least change is supported only for a change of metal. A single contact angle, fitted to all pairs, does better, at 0.60. Pairs that reacted in the laboratory were left out, though some are allowed here, such as Ti on MgO. The angle was not scored, and the height and the barrier are unchecked. Three pairs that were found later, on Y₂O₃ and BaTiO₃, were missed by 0.4 to 0.6 J/m², and leave those figures nearly as they are. Only 16 of the listed crystals were compared, so the rest are unchecked, as are films of Sb, Bi and compounds.", "properties": {"work of adhesion": {"bar": "missed, with an error in a change of 0.73 J/m² where at most 0.45 was allowed, and 73% of signs right where 80% were needed", "least_change_taken_as_resolved": "0.8 J/m²"}}, "failed": {"a work of adhesion's change between two substrates": "an error in a change of 0.68 J/m², against a bar of 0.45 and 0.60 for predicting no change"}}, "warnings": ["The pair was screened for reactions by a potential with no spin, which can miss this metal's."], "work_of_adhesion_J_per_m2": 1.05, "work_to_part_J_per_m2": 1.05, "work_to_part_before_sides_relax_J_per_m2": 1.48, "work_to_part_by_PET_MAD_J_per_m2": 0.75, "given_back_as_sides_relax_J_per_m2": {"film": 0.07, "ceramic": 0.36}, "contact_angle_degrees": 125, "metal_surface_energy_J_per_m2": 2.47, "ceramic_surface_energy_mean_of_both_faces_J_per_m2": 1.87, "first_layer_above_highest_ceramic_atom_angstrom": 1.7, "first_layer_to_nearest_ceramic_atom": {"Ni–Al": {"least_angstrom": 2.34, "mean_angstrom": 3.33, "film_atoms": 23, "film_atoms_near_the_least": 6, "near_means_within_angstrom": 0.35}, "Ni–O": {"least_angstrom": 2.01, "mean_angstrom": 2.77, "film_atoms": 23, "film_atoms_near_the_least": 8, "near_means_within_angstrom": 0.35}, "Ni–Si": {"least_angstrom": 3.07, "mean_angstrom": 3.77, "film_atoms": 23, "film_atoms_near_the_least": 6, "near_means_within_angstrom": 0.35}}, "in_the_top_angstrom_of_a_cell_of_the_bare_face": "2 O and 1 Al", "area_angstrom2": 122.4, "film_principal_strains": [0.0521, -0.0278], "angle_as_laid_between_film_shortest_in_plane_bond_and_face_shortest_repeat_degrees": 23.5, "k_mesh": [3, 3, 1], "electron_barrier_with_HSE06_edges_eV": 3.68, "ceramic_HSE06_gap_on_its_mesh_eV": 6.85, "barrier_range_over_the_middle_atoms_eV": 0.5, "barrier_definition": "The bulk's HSE06 conduction edge, lined up on the electrostatic potential at the slab's middle atoms, less the slab's r²SCAN+rVV10 Fermi level. The range is the span of those atoms' line-ups. That span is between single sites of a thin, relaxed slab, and isn't the mean's error. In 173 test designs the innermost atoms alone moved the mean by at most about 0.25 eV.", "bulk_HSE06_and_r2SCAN_edges_seconds_on_16_CPUs": 148, "crystals": ["Al₂SiO₅ is indexed in Pnnm, with a = 7.768 Å, b = 7.879 Å, c = 5.551 Å, as DFT relaxed it. It started from the Crystallography Open Database's entry 2101671, which PET-MAD relaxed first."], "structure_relaxed_by_PET_MAD": {"cell_angstrom": [[7.768, 7.879, 0.0], [-7.768, 7.879, 0.0], [0.0, 0.0, 29.653]], "elements": ["Al", "Al", "O", "O", "O", "O", "Al", "Al", "Al", "Al", "Si", "Si", "Si", "Si", "O", "O", "O", "O", "O", "O", "O", "O", "O", "O", "O", "O", "O", "O", "O", "O", "Al", "Al", "Al", "Al", "O", "O", "O", "O", "Al", "Al", "Al", "Al", "Si", "Si", "Si", "Si", "O", "O", "O", "O", "O", "O", "O", "O", "O", "O", "O", "O", "O", "O", "O", "O", "Al", "Al", "Al", "Al", "O", "O", "O", "O", "Al", "Al", "Al", "Al", "Si", "Si", "Si", "Si", "O", "O", "O", "O", "O", "O", "O", "O", "O", "O", "O", "O", "O", "O", "O", "O", "Al", "Al", "Al", "Al", "O", "O", "O", "O", "Al", "Al", "Al", "Al", "Si", "Si", "Si", "Si", "O", "O", "O", "O", "O", "O", "O", "O", "O", "O", "O", "O", "O", "O", "O", "O", "Al", "Al", "Ni", "Ni", "Ni", "Ni", "Ni", "Ni", "Ni", "Ni", "Ni", "Ni", "Ni", "Ni", "Ni", "Ni", "Ni", "Ni", "Ni", "Ni", "Ni", "Ni", "Ni", "Ni", "Ni", "Ni", "Ni", "Ni", "Ni", "Ni", "Ni", "Ni", "Ni", "Ni", "Ni", "Ni", "Ni", "Ni", "Ni", "Ni", "Ni", "Ni", "Ni", "Ni", "Ni", "Ni", "Ni", "Ni", "Ni", "Ni", "Ni", "Ni", "Ni", "Ni", "Ni", "Ni", "Ni", "Ni", "Ni", "Ni", "Ni", "Ni", "Ni", "Ni", "Ni", "Ni", "Ni", "Ni", "Ni", "Ni", "Ni", "Ni", "Ni", "Ni", "Ni", "Ni", "Ni", "Ni", "Ni", "Ni", "Ni", "Ni", "Ni", "Ni", "Ni", "Ni", "Ni", "Ni", "Ni", "Ni", "Ni", "Ni", "Ni", "Ni"], "positions_angstrom": [[3.882, 3.94, 5.781], [3.882, 11.819, 5.781], [-2.428, 12.828, 5.5], [-2.428, 4.949, 5.5], [2.424, 2.93, 5.5], [2.424, 10.809, 5.5], [-3.026, 8.947, 7.112], [4.742, 8.947, 7.112], [3.022, 6.811, 7.112], [-4.746, 6.811, 7.112], [-1.912, 13.731, 6.768], [-1.912, 5.852, 6.768], [1.908, 2.027, 6.769], [1.908, 9.906, 6.769], [-3.162, 10.683, 6.947], [4.606, 10.683, 6.947], [3.159, 5.075, 6.948], [-4.609, 5.075, 6.948], [4.769, 7.152, 6.786], [-2.999, 7.152, 6.786], [-4.774, 8.607, 6.786], [2.995, 8.607, 6.786], [-0.511, 14.475, 6.926], [-0.511, 6.596, 6.926], [0.507, 1.283, 6.926], [0.507, 9.162, 6.926], [2.207, 2.88, 8.186], [2.207, 10.759, 8.186], [-2.21, 12.879, 8.186], [-2.21, 5.0, 8.186], [3.883, 3.939, 8.313], [3.883, 11.818, 8.313], [7.766, 7.879, 8.181], [-0.002, 7.879, 8.181], [-1.839, 8.869, 8.385], [5.929, 8.869, 8.385], [1.835, 6.888, 8.385], [-5.933, 6.888, 8.385], [1.029, 2.822, 9.602], [1.029, 10.701, 9.602], [-1.031, 12.936, 9.601], [-1.031, 5.057, 9.601], [1.882, 5.896, 9.686], [1.882, 13.775, 9.686], [-1.884, 9.861, 9.685], [-1.884, 1.982, 9.685], [0.576, 1.08, 9.642], [0.576, 8.959, 9.642], [-0.577, 14.678, 9.642], [-0.577, 6.799, 9.642], [0.799, 4.712, 9.605], [0.799, 12.591, 9.605], [-0.801, 11.046, 9.603], [-0.801, 3.167, 9.603], [3.291, 5.039, 9.689], [-4.477, 5.039, 9.689], [-3.293, 10.719, 9.689], [4.476, 10.719, 9.689], [1.781, 6.835, 10.994], [-5.987, 6.835, 10.994], [-1.781, 8.924, 10.994], [5.987, 8.924, 10.994], [0.0, 0.0, 11.006], [-0.0, 7.879, 11.006], [3.884, 3.94, 11.097], [-3.884, 3.94, 11.097], [-2.103, 12.863, 11.109], [-2.103, 4.984, 11.109], [2.103, 2.895, 11.109], [2.103, 10.774, 11.109], [-2.873, 8.982, 12.46], [4.894, 8.979, 12.458], [2.871, 6.778, 12.46], [-4.899, 6.777, 12.463], [5.789, 5.905, 12.444], [-1.981, 5.909, 12.439], [-5.791, 9.852, 12.441], [1.976, 9.852, 12.441], [-3.289, 10.744, 12.456], [4.475, 10.743, 12.458], [3.289, 5.014, 12.46], [-4.483, 5.014, 12.456], [4.689, 7.092, 12.467], [-3.08, 7.094, 12.469], [-4.693, 8.666, 12.478], [3.075, 8.666, 12.474], [-0.584, 14.661, 12.423], [-0.586, 6.782, 12.421], [0.583, 1.095, 12.424], [0.583, 8.974, 12.423], [2.036, 2.918, 13.774], [2.027, 10.796, 13.777], [-2.037, 12.849, 13.787], [-2.047, 4.965, 13.774], [3.879, 3.936, 13.882], [-3.891, 3.943, 13.878], [7.774, 7.872, 13.807], [-0.008, 7.881, 13.806], [-1.714, 8.93, 13.886], [6.045, 8.922, 13.889], [1.716, 6.837, 13.89], [-6.058, 6.829, 13.894], [0.928, 2.859, 15.179], [0.927, 10.732, 15.189], [-0.95, 12.911, 15.214], [-0.943, 5.025, 15.183], [2.001, 5.9, 15.209], [-5.77, 5.896, 15.22], [-2.009, 9.855, 15.215], [5.75, 9.858, 15.205], [0.678, 1.102, 15.173], [0.661, 8.973, 15.186], [-0.666, 14.671, 15.189], [-0.685, 6.781, 15.171], [0.861, 4.7, 15.246], [0.858, 12.576, 15.278], [-0.877, 11.061, 15.281], [-0.878, 3.18, 15.247], [3.403, 5.173, 15.167], [-4.366, 5.18, 15.156], [-3.416, 10.567, 15.153], [4.347, 10.582, 15.159], [1.636, 6.812, 16.544], [-6.098, 6.816, 16.563], [-1.667, 8.922, 16.545], [6.096, 8.951, 16.548], [7.755, 7.913, 16.41], [-0.005, 7.862, 16.412], [-1.958, 13.193, 18.132], [-1.72, 15.584, 18.244], [-3.753, 16.998, 18.288], [-5.772, 18.34, 18.16], [0.026, 11.845, 18.227], [0.747, 16.712, 18.424], [-1.278, 17.994, 18.172], [-3.332, 19.368, 18.21], [-5.356, 20.671, 18.266], [0.37, 14.222, 18.238], [1.05, 19.048, 18.171], [-1.009, 20.378, 18.164], [-3.011, 21.746, 18.229], [2.714, 15.269, 18.136], [3.397, 20.071, 18.205], [1.342, 21.441, 18.191], [-0.748, 22.7, 18.423], [-2.698, 24.192, 18.143], [3.026, 17.71, 18.215], [-3.968, 14.558, 18.284], [-5.98, 15.956, 18.23], [-0.334, 25.228, 18.248], [5.401, 18.75, 18.282], [-1.38, 11.852, 20.189], [-1.05, 14.247, 20.143], [-3.095, 15.62, 20.223], [-5.131, 16.985, 20.19], [-7.136, 18.348, 20.173], [1.325, 15.274, 20.218], [-0.733, 16.633, 20.229], [-2.726, 18.019, 20.186], [-4.759, 19.364, 20.173], [0.981, 12.862, 20.204], [1.696, 17.722, 20.251], [-0.381, 19.017, 20.154], [-2.397, 20.407, 20.174], [-4.436, 21.775, 20.182], [4.006, 18.699, 20.196], [1.995, 20.083, 20.168], [-0.031, 21.394, 20.216], [-2.132, 22.812, 20.242], [3.664, 16.282, 20.085], [-3.395, 13.207, 20.178], [2.33, 22.456, 20.201], [0.301, 23.83, 20.202], [-1.749, 25.196, 20.197], [-0.783, 10.505, 22.152], [-0.446, 12.903, 22.152], [-2.472, 14.273, 22.152], [-4.498, 15.644, 22.152], [-6.525, 17.014, 22.152], [1.919, 13.931, 22.152], [-0.108, 15.301, 22.152], [-2.134, 16.671, 22.152], [-4.161, 18.042, 22.152], [-6.187, 19.412, 22.152], [2.256, 16.329, 22.152], [0.23, 17.699, 22.152], [-1.797, 19.069, 22.152], [-3.823, 20.44, 22.152], [4.621, 17.356, 22.152], [2.594, 18.727, 22.152], [0.568, 20.097, 22.152], [-1.459, 21.467, 22.152], [-3.485, 22.838, 22.152], [4.958, 19.754, 22.152], [2.932, 21.125, 22.152], [0.905, 22.495, 22.152], [-1.121, 23.865, 22.152], [-1.909, 13.017, 24.154], [-1.571, 15.415, 24.154], [-3.598, 16.785, 24.154], [-5.624, 18.156, 24.154], [0.117, 11.647, 24.154], [0.793, 16.443, 24.154], [-1.234, 17.813, 24.154], [-3.26, 19.183, 24.154], [-5.286, 20.554, 24.154], [0.455, 14.045, 24.154], [1.131, 18.841, 24.154], [-0.896, 20.211, 24.154], [-2.922, 21.581, 24.154], [2.819, 15.073, 24.154], [3.495, 19.869, 24.154], [1.468, 21.239, 24.154], [-0.558, 22.609, 24.154], [-2.585, 23.979, 24.154], [3.157, 17.471, 24.154], [-3.936, 14.388, 24.154], [-5.962, 15.758, 24.154], [-0.22, 25.007, 24.154], [5.521, 18.498, 24.154]]}, "structure_relaxed_by_DFT": {"cell_angstrom": [[7.768, 7.879, 0.0], [-7.768, 7.879, 0.0], [0.0, 0.0, 29.653]], "elements": ["Al", "Al", "O", "O", "O", "O", "Al", "Al", "Al", "Al", "Si", "Si", "Si", "Si", "O", "O", "O", "O", "O", "O", "O", "O", "O", "O", "O", "O", "O", "O", "O", "O", "Al", "Al", "Al", "Al", "O", "O", "O", "O", "Al", "Al", "Al", "Al", "Si", "Si", "Si", "Si", "O", "O", "O", "O", "O", "O", "O", "O", "O", "O", "O", "O", "O", "O", "O", "O", "Al", "Al", "Al", "Al", "O", "O", "O", "O", "Al", "Al", "Al", "Al", "Si", "Si", "Si", "Si", "O", "O", "O", "O", "O", "O", "O", "O", "O", "O", "O", "O", "O", "O", "O", "O", "Al", "Al", "Al", "Al", "O", "O", "O", "O", "Al", "Al", "Al", "Al", "Si", "Si", "Si", "Si", "O", "O", "O", "O", "O", "O", "O", "O", "O", "O", "O", "O", "O", "O", "O", "O", "Al", "Al", "Ni", "Ni", "Ni", "Ni", "Ni", "Ni", "Ni", "Ni", "Ni", "Ni", "Ni", "Ni", "Ni", "Ni", "Ni", "Ni", "Ni", "Ni", "Ni", "Ni", "Ni", "Ni", "Ni", "Ni", "Ni", "Ni", "Ni", "Ni", "Ni", "Ni", "Ni", "Ni", "Ni", "Ni", "Ni", "Ni", "Ni", "Ni", "Ni", "Ni", "Ni", "Ni", "Ni", "Ni", "Ni", "Ni", "Ni", "Ni", "Ni", "Ni", "Ni", "Ni", "Ni", "Ni", "Ni", "Ni", "Ni", "Ni", "Ni", "Ni", "Ni", "Ni", "Ni", "Ni", "Ni", "Ni", "Ni", "Ni", "Ni", "Ni", "Ni", "Ni", "Ni", "Ni", "Ni", "Ni", "Ni", "Ni", "Ni", "Ni", "Ni", "Ni", "Ni", "Ni", "Ni", "Ni", "Ni", "Ni", "Ni", "Ni", "Ni", "Ni"], "positions_angstrom": [[3.882, 3.94, 5.781], [3.882, 11.819, 5.781], [-2.428, 12.828, 5.5], [-2.428, 4.949, 5.5], [2.424, 2.93, 5.5], [2.424, 10.809, 5.5], [-3.026, 8.947, 7.112], [4.742, 8.947, 7.112], [3.022, 6.811, 7.112], [-4.746, 6.811, 7.112], [-1.912, 13.731, 6.768], [-1.912, 5.852, 6.768], [1.908, 2.027, 6.769], [1.908, 9.906, 6.769], [-3.162, 10.683, 6.947], [4.606, 10.683, 6.947], [3.159, 5.075, 6.948], [-4.609, 5.075, 6.948], [4.769, 7.152, 6.786], [-2.999, 7.152, 6.786], [-4.774, 8.607, 6.786], [2.995, 8.607, 6.786], [-0.511, 14.475, 6.926], [-0.511, 6.596, 6.926], [0.507, 1.283, 6.926], [0.507, 9.162, 6.926], [2.207, 2.88, 8.186], [2.207, 10.759, 8.186], [-2.21, 12.879, 8.186], [-2.21, 5.0, 8.186], [3.883, 3.939, 8.313], [3.883, 11.818, 8.313], [7.766, 7.879, 8.181], [-0.002, 7.879, 8.181], [-1.839, 8.869, 8.385], [5.929, 8.869, 8.385], [1.835, 6.888, 8.385], [-5.933, 6.888, 8.385], [1.029, 2.822, 9.602], [1.029, 10.701, 9.602], [-1.031, 12.936, 9.601], [-1.031, 5.057, 9.601], [1.882, 5.896, 9.686], [1.882, 13.775, 9.686], [-1.884, 9.861, 9.685], [-1.884, 1.982, 9.685], [0.576, 1.08, 9.642], [0.576, 8.959, 9.642], [-0.577, 14.678, 9.642], [-0.577, 6.799, 9.642], [0.799, 4.712, 9.605], [0.799, 12.591, 9.605], [-0.801, 11.046, 9.603], [-0.801, 3.167, 9.603], [3.291, 5.039, 9.689], [-4.477, 5.039, 9.689], [-3.293, 10.719, 9.689], [4.476, 10.719, 9.689], [1.781, 6.835, 10.994], [-5.987, 6.835, 10.994], [-1.781, 8.924, 10.994], [5.987, 8.924, 10.994], [0.0, 0.0, 11.006], [0.0, 7.879, 11.006], [3.884, 3.94, 11.097], [-3.884, 3.94, 11.097], [-2.103, 12.863, 11.109], [-2.103, 4.984, 11.109], [2.103, 2.895, 11.109], [2.103, 10.774, 11.109], [-2.874, 8.983, 12.455], [4.895, 8.981, 12.454], [2.875, 6.771, 12.453], [-4.894, 6.77, 12.456], [5.79, 5.91, 12.434], [-1.979, 5.909, 12.434], [-5.788, 9.845, 12.432], [1.981, 9.842, 12.428], [-3.294, 10.74, 12.45], [4.475, 10.738, 12.451], [3.296, 5.015, 12.454], [-4.474, 5.014, 12.45], [4.688, 7.093, 12.466], [-3.08, 7.094, 12.471], [-4.688, 8.66, 12.469], [3.082, 8.659, 12.463], [-0.583, 14.661, 12.416], [-0.584, 6.78, 12.413], [0.585, 1.095, 12.416], [0.585, 8.972, 12.415], [2.046, 2.918, 13.76], [2.039, 10.789, 13.757], [-2.037, 12.844, 13.766], [-2.045, 4.954, 13.76], [3.879, 3.931, 13.872], [-3.874, 3.939, 13.87], [7.774, 7.874, 13.797], [-0.003, 7.875, 13.794], [-1.713, 8.927, 13.869], [6.047, 8.916, 13.876], [1.723, 6.831, 13.873], [-6.051, 6.821, 13.874], [0.927, 2.853, 15.145], [0.915, 10.718, 15.128], [-0.924, 12.91, 15.153], [-0.93, 5.019, 15.151], [2.01, 5.897, 15.193], [-5.759, 5.886, 15.193], [-2.007, 9.854, 15.194], [5.758, 9.85, 15.196], [0.679, 1.099, 15.148], [0.657, 8.966, 15.163], [-0.646, 14.663, 15.169], [-0.673, 6.771, 15.141], [0.871, 4.693, 15.242], [0.874, 12.557, 15.258], [-0.876, 11.066, 15.252], [-0.872, 3.177, 15.239], [3.412, 5.168, 15.157], [-4.351, 5.174, 15.142], [-3.414, 10.567, 15.142], [4.356, 10.579, 15.155], [1.654, 6.811, 16.527], [-6.093, 6.787, 16.54], [-1.65, 8.942, 16.529], [6.105, 8.94, 16.534], [7.791, 7.902, 16.395], [-0.005, 7.841, 16.388], [-1.957, 13.146, 18.22], [-1.683, 15.539, 18.242], [-3.723, 16.933, 18.257], [-5.727, 18.305, 18.232], [0.042, 11.782, 18.247], [0.763, 16.675, 18.43], [-1.284, 17.958, 18.175], [-3.356, 19.323, 18.189], [-5.36, 20.663, 18.26], [0.38, 14.193, 18.252], [1.082, 19.003, 18.224], [-0.988, 20.34, 18.212], [-2.987, 21.692, 18.22], [2.752, 15.232, 18.144], [3.43, 20.012, 18.187], [1.377, 21.393, 18.194], [-0.721, 22.672, 18.419], [-2.682, 24.113, 18.151], [3.063, 17.633, 18.242], [-3.962, 14.508, 18.263], [-5.966, 15.911, 18.208], [-0.319, 25.16, 18.249], [5.431, 18.674, 18.273], [-1.391, 11.835, 20.216], [-1.042, 14.245, 20.174], [-3.09, 15.608, 20.235], [-5.109, 16.977, 20.187], [-7.142, 18.341, 20.194], [1.331, 15.27, 20.238], [-0.727, 16.63, 20.252], [-2.729, 18.004, 20.201], [-4.761, 19.388, 20.19], [0.974, 12.867, 20.239], [1.685, 17.714, 20.279], [-0.389, 19.012, 20.169], [-2.402, 20.395, 20.195], [-4.424, 21.786, 20.192], [4.014, 18.698, 20.21], [1.989, 20.088, 20.177], [-0.034, 21.403, 20.253], [-2.124, 22.802, 20.258], [3.666, 16.293, 20.155], [-3.414, 13.21, 20.197], [2.329, 22.457, 20.224], [0.311, 23.826, 20.22], [-1.745, 25.177, 20.222], [-0.796, 10.532, 22.19], [-0.458, 12.93, 22.19], [-2.484, 14.3, 22.19], [-4.511, 15.67, 22.19], [-6.537, 17.041, 22.19], [1.906, 13.958, 22.19], [-0.12, 15.328, 22.19], [-2.147, 16.698, 22.19], [-4.173, 18.068, 22.19], [-6.2, 19.439, 22.19], [2.244, 16.356, 22.19], [0.218, 17.726, 22.19], [-1.809, 19.096, 22.19], [-3.835, 20.466, 22.19], [4.608, 17.383, 22.19], [2.582, 18.754, 22.19], [0.555, 20.124, 22.19], [-1.471, 21.494, 22.19], [-3.498, 22.864, 22.19], [4.946, 19.781, 22.19], [2.919, 21.152, 22.19], [0.893, 22.522, 22.19], [-1.134, 23.892, 22.19], [-1.922, 13.044, 24.192], [-1.584, 15.442, 24.192], [-3.61, 16.812, 24.192], [-5.637, 18.183, 24.192], [0.105, 11.674, 24.192], [0.78, 16.47, 24.192], [-1.246, 17.84, 24.192], [-3.272, 19.21, 24.192], [-5.299, 20.581, 24.192], [0.443, 14.072, 24.192], [1.118, 18.868, 24.192], [-0.908, 20.238, 24.192], [-2.935, 21.608, 24.192], [2.807, 15.1, 24.192], [3.482, 19.896, 24.192], [1.456, 21.266, 24.192], [-0.57, 22.636, 24.192], [-2.597, 24.006, 24.192], [3.145, 17.498, 24.192], [-3.948, 14.414, 24.192], [-5.974, 15.785, 24.192], [-0.233, 25.034, 24.192], [5.509, 18.525, 24.192]]}, "run_times": ["search of a film's placings with PET-MAD (220 atoms): 215 s on 16 vCPUs (AMD EPYC).", "r²SCAN+rVV10 relaxation of a slab, 3 runs (92 to 220 atoms): 261 to 813 s each on 60 vCPUs (AMD EPYC).", "r²SCAN+rVV10 relaxation of a slab, 2 runs (128 atoms): 128 to 474 s each on 16 vCPUs (AMD EPYC, Intel Xeon).", "r²SCAN+rVV10 levels of a slab (220 atoms): 1,148 s on 60 vCPUs (AMD EPYC)."]}